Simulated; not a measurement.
{"formula": "AlTe", "space_group": "C2/m", "property": "Bader charges", "method": {"name": "r²SCAN+rVV10, with Bader's analysis of the density", "program": "our DFT code", "known_error": "In our tests on over 100 crystals, our DFT code's and VASP's mean charges of an element differed by 0.01 e in the median, and by about 0.3 e at most, in perchlorates, where our DFT code's match a calculation with all the electrons."}, "notes": ["A Bader charge is not an oxidation state: in a salt it's usually smaller, and in an alloy it also counts how the atoms share the space.", "Our own script averages the atoms' charges, and gives any maximum of the density on a bond between two like atoms of a non-metal or metalloid to those atoms.", "The values leave out spin–orbit coupling.", "The remaining notes are on the crystal's structure and ground state.", "Without spin–orbit coupling, a narrow gap in r²SCAN+rVV10 of a compound of Sb, Te, Hg or Tl can be too wide as well as too narrow."], "caution": "Some of these results are doubtful; see the notes after them.", "values": {"mean_charges_e": {"Al": null, "Te": -1.35}, "mean_basin_volumes_Å3": {"Al": 11.8, "Te": 51.9}, "electrons_outside_the_atoms_per_formula_unit": null}, "structure": {"cell": {"a": 10.295, "b": 4.07, "c": 6.592, "beta": 102.91}, "sites": [["Al", "4i", 0.1136, 0, 0.4533], ["Te", "4i", 0.3283, 0, 0.7763]], "relaxed_in": "r²SCAN+rVV10", "starting_structure": "a calculated one from the Alexandria database"}, "ground_state": {"method": "r²SCAN+rVV10", "program": "our DFT code", "energy_above_hull_meV_per_atom": 66, "magnetic_order": "none"}, "notes_on_the_results": {"notes": ["The density has maxima away from the nuclei, whose 0.36 electrons per formula unit belong to no atom.", "Some are so faint that a small change of the density could remove them. Al has +1.71 e with them and about +1.35 without, so its charge is not settled.", "The basins leave out 5% of the cell, where the density is under 0.001 electrons per bohr³ or belongs to no atom.", "The remaining notes are on the crystal's structure and ground state.", "The crystal's relaxation began in space group P-1 with 4 atoms in the primitive cell, and ended within 0.03 Å of the higher symmetry of space group C2/m.", "Another structure of this formula, one built by analogy with a form of GaTe, in space group C2/m too but with its atoms arranged differently, lies 63 meV per atom below the crystal."]}, "run_times": {"this_property": ["Our DFT code, r²SCAN+rVV10 single point with Bader charges (4 atoms, 315 k-points): 24 s on 4 vCPUs (Intel Xeon)."]}}